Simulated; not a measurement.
{"formula": "Al5C3N", "space_group": "P6_3/mmc", "property": "point defect", "of": {"defect": "Mg on Al's site", "site": ["Al", "4f", "1/3", "2/3", 0.0479]}, "method": {"name": "r²SCAN supercell at one k-point, searched from several starting structures in PBEsol, corrected for its size, and set against HSE06's band edges", "program": "VASP 6.6.1, with our DFT code for the band edges and the permittivity, and pydefect 0.10.1 for the correction", "known_error": "Twenty-four acceptors' levels were 0.26 eV from measured ones on average, and mostly too deep; formation energies were 0.5 eV off for Schottky and Frenkel pairs, nearly all in halides, and a like calculation of neutral oxygen vacancies was 0.8 eV off."}, "notes": ["Aligned by the mean electrostatic potential, HSE06's valence-band top lies 0.53 eV below r²SCAN's, and its conduction-band bottom 0.05 eV below r²SCAN's, whose gap is 1.84 eV with the supercell's settings. Unless it is said below, a deep level stays put while those edges move, so its depth changes by that edge's shift.", "Only the nearest neighbours are listed, so longer bonds may be left out.", "The remaining notes are on the crystal's structure and ground state.", "A measured crystal that otherwise matches it is reported with a distortion to a lower symmetry, which the calculated one lacks.", "The gap in r²SCAN is typically 20 to 30% too narrow, by our tests."], "caution": "Some of these results are doubtful; see the notes after them.", "values": {"host_band_gap_eV": 2.32, "stable_charges": [0, -1], "transition_levels": [{"charges": "0/-1", "above_valence_band_eV": 0.08, "below_conduction_band_eV": 2.23, "kind": "shallow acceptor"}], "formation_energy_with_fermi_level_at_valence_band_top_eV": {"0": 1.42, "-1": 1.5}, "formation_energy_with_fermi_level_in_mid_gap_eV": 0.34, "growth_for_these_energies": {"favours_the_defect": "most", "chemical_potentials_from_elements_at_0_K_eV": {"Mg": -0.18, "Al": -0.39}, "in_equilibrium_with": ["the phases into which the crystal would decompose, in its place", "elemental C", "solid AlN from the Materials Project", "solid MgAl₂C₂ from the Materials Project"]}}, "structure": {"cell": {"a": 3.328, "c": 20.806}, "sites": [["Al", "2c", "1/3", "2/3", 0.25], ["Al", "4e", 0, 0, 0.1541], ["Al", "4f", "1/3", "2/3", 0.0479], ["C", "2a", 0, 0, 0], ["C", "4f", "1/3", "2/3", 0.14], ["N", "2b", 0, 0, 0.25]], "relaxed_in": "r²SCAN", "starting_structure": "a measured one from the Crystallography Open Database"}, "ground_state": {"method": "r²SCAN", "program": "our DFT code", "energy_above_hull_meV_per_atom": 47, "magnetic_order": "none"}, "notes_on_the_results": {"notes": ["Charges from +1 to −1 were calculated, in a supercell of 126 atoms whose images lie 8.8 Å apart. There, at one mean-value k-point, away from Γ, VASP relaxed eight defect structures with PBEsol, and then, with r²SCAN, the best at each charge that the defect held. A relaxation stops, often at its first step in the second functional, once it is predicted to gain under 4 meV more in the first or 8 meV in the second, and that gain is counted. One that runs out of steps may have up to 50 meV left. The size correction (after Kumagai and Oba) uses a static permittivity of 14 to 25 by axis. Of three sites it is on the one that is lowest at a charge of −1, by 0.20 and 1.75 eV in PBEsol. Its other charges were started only there, and on another site its levels may differ.", "The level (0/−1) is shallow: no deeper state of its hole was found by a search that began in PBEsol, and a hydrogen-like model with a calculated band mass of 1.7 free-electron masses binds it by roughly 0.084 eV.", "At a charge of −1, it has 4 C at 2.04 to 2.29 Å, where Al had 4 C at 1.92 to 2.16 Å.", "These energies put the crystal 47 meV per atom above its competing phases of other formulas, so it is taken as level with them, which narrows the chemical potentials' range or fixes them.", "With the Fermi level at the valence-band top, the formation energy is 1.66 eV at a charge of +1. By these runs that charge is never stable, and in a larger cell the defect may not keep it.", "N₂ is taken as no richer than at 1000 K and 1 bar, and all else is at 0 K. With the Fermi level less than 0.81 eV below the conduction-band bottom its energy is below zero, so it would form until it had pushed the Fermi level back.", "The remaining notes are on the crystal's structure and ground state.", "The crystal's relaxation began in space group P6_3mc with 18 atoms in the primitive cell, and ended within 0.03 Å of the higher symmetry of space group P6_3/mmc."]}, "run_times": {"this_property": ["Our DFT code, r²SCAN single point (18 atoms, 98 k-points): 6 s on 4 vCPUs (AMD EPYC).", "Our DFT code, HSE06 single point with band energies (18 atoms, 98 k-points, bands at 1 k-point): 44 s on 16 vCPUs (AMD EPYC).", "Our DFT code, r²SCAN single point with band energies (18 atoms, 162 k-points, bands at 4 k-points): 10 s on 4 vCPUs (AMD EPYC).", "Our DFT code, r²SCAN DFPT Γ-point phonons, permittivity and Born charges with their ground state (18 atoms, 128 k-points, further k-points of its own for the field's response): 25 s on 16 vCPUs (AMD EPYC).", "pydefect, finite-size charge corrections, 10 runs: 2 to 4 s each on 4 vCPUs, summing to 24 s.", "Its runs, timed or not, include those on the perfect crystal, and any on an element, but not those behind its hull of competing phases."]}}